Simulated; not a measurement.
{"formula": "BaSc2Ge3O10", "space_group": "P2_1/m", "property": "dielectric response", "method": {"name": "r²SCAN perturbation theory, at 0 K", "program": "dft", "known_error": "In our tests against measurements, in r²SCAN, electronic permittivities under 5, in transition metals' compounds, were typically 10% off (4 crystals), and static ones under 20 were 4% off (85, mostly measured at room temperature)."}, "notes": ["The indices and the reflectance, at normal incidence, hold well below the gap and above the vibrations, and the polarisability is by Clausius and Mossotti's relation. A single permittivity is a mean over directions, and the single index and the reflectance follow from the mean electronic permittivity. The principal indices are listed lowest first, and the birefringence is their spread.", "Tensors have x along a and y in the plane of a and b, and a Born tensor is that of the atom at its site's listed position, with a row for each direction of the field. An element's sites are numbered in the structure's order.", "The listed frequencies are harmonic, at Γ and transverse, with each degenerate set given once. Stability away from Γ wasn't calculated.", "The remaining notes are on the crystal's structure and ground state.", "The gap in r²SCAN is typically 20 to 30% too narrow, by our tests."], "structure": {"cell": {"a": 5.455, "b": 12.153, "c": 6.725, "beta": 107.66}, "sites": [["Ba", "2e", 0.2216, 0.25, 0.4681], ["Sc", "4f", 0.1408, 0.6043, 0.169], ["Ge", "2e", 0.4353, 0.25, 0.0204], ["Ge", "4f", 0.3028, 0.5434, 0.7011], ["O", "2e", 0.1229, 0.25, 0.8504], ["O", "2e", 0.7026, 0.25, 0.9314], ["O", "4f", 0.1122, 0.5344, 0.8704], ["O", "4f", 0.122, 0.606, 0.4709], ["O", "4f", 0.4394, 0.1378, 0.1873], ["O", "4f", 0.4707, 0.0767, 0.695]], "relaxed_in": "r²SCAN", "starting_structure": "a guess, made by putting other elements into another crystal's structure, and relaxing or resizing it with learned potentials"}, "values": {"static_permittivity": 11.9, "electronic_permittivity": 3.53, "ionic_permittivity": 8.36, "refractive_index": 1.88, "principal_refractive_indices": [1.856, 1.869, 1.914], "birefringence": 0.059, "reflectance_below_the_gap": 0.093, "electronic_polarisability_Å3_per_formula_unit": 23.2, "static_permittivity_tensor": [[11.7, 0, 0.6], [0, 11.7, 0], [0.6, 0, 12.2]], "electronic_permittivity_tensor": [[3.62, 0, -0.08], [0, 3.44, 0], [-0.08, 0, 3.54]], "born_charges_e": [{"site": "Ba", "mean": 2.74, "tensor": [[2.68, 0, -0.3], [0, 2.99, 0], [-0.22, 0, 2.54]]}, {"site": "Sc", "mean": 3.81, "tensor": [[4.09, 0.17, -0.17], [0, 3.43, -0.14], [-0.32, -0.02, 3.92]]}, {"site": "Ge1", "mean": 3.4, "tensor": [[3.34, 0, 0.34], [0, 3.47, 0], [-0.2, 0, 3.4]]}, {"site": "Ge2", "mean": 3.49, "tensor": [[3.48, -0.11, -0.16], [0.28, 3.38, 0.05], [0.22, -0.19, 3.61]]}, {"site": "O1", "mean": -2.11, "tensor": [[-2.55, 0, -0.4], [0, -1.99, 0], [-0.43, 0, -1.78]]}, {"site": "O2", "mean": -2.09, "tensor": [[-2.35, 0, 0.43], [0, -2.39, 0], [0.53, 0, -1.52]]}, {"site": "O3", "mean": -2.15, "tensor": [[-2.22, -0.45, 0.57], [-0.42, -1.81, -0.25], [0.58, -0.34, -2.41]]}, {"site": "O4", "mean": -2.14, "tensor": [[-1.81, 0.2, 0.24], [0.19, -1.57, 0.18], [0.1, 0.36, -3.03]]}, {"site": "O5", "mean": -1.95, "tensor": [[-1.65, 0.38, -0.09], [0.44, -2.33, 0.69], [-0.11, 0.59, -1.86]]}, {"site": "O6", "mean": -2.04, "tensor": [[-2.45, -0.49, -0.43], [-0.5, -2.13, -0.02], [-0.32, 0.02, -1.55]]}], "infrared_active_frequencies_cm-1": [69, 78, 84, 113, 113, 122, 145, 160, 182, 204, 209, 219, 232, 234, 242, 243, 266, 268, 283, 297, 303, 337, 341, 356, 359, 368, 376, 387, 416, 452, 478, 502, 508, 523, 536, 690, 690, 732, 753, 765, 803, 815, 837, 837, 883], "permittivity_that_each_adds": [0.6, 1.17, 0.09, 0.25, 0.58, 0.0, 0.04, 0.14, 0.03, 0.0, 0.12, 0.32, 0.1, 0.28, 0.45, 0.0, 0.39, 0.14, 0.4, 0.04, 0.05, 0.14, 0.19, 0.35, 0.02, 0.01, 0.39, 0.31, 0.58, 0.04, 0.15, 0.24, 0.02, 0.01, 0.04, 0.0, 0.25, 0.15, 0.07, 0.08, 0.07, 0.0, 0.05, 0.02, 0.0], "other_optical_frequencies_cm-1": [60, 83, 85, 102, 112, 122, 125, 134, 143, 159, 168, 185, 185, 215, 230, 232, 239, 243, 250, 286, 297, 297, 322, 323, 333, 351, 365, 378, 379, 395, 407, 415, 441, 460, 482, 515, 525, 543, 726, 744, 760, 764, 774, 776, 785, 825, 857, 876], "highest_polar_longitudinal_frequency_cm-1": 892}, "ground_state": {"method": "r²SCAN", "program": "dft", "energy_above_hull_meV_per_atom": 0, "magnetic_order": "none"}, "notes_on_the_results": {"notes": ["Of the 8.36 that the ions add to the mean permittivity, 1.17 comes from the vibration at 78 cm⁻¹ (kinetic energy 66% Ba, 19% O and 10% Ge). The lowest vibration that adds 0.1 or more is at 69 cm⁻¹ (48% O, 32% Ge and 14% Sc), and adds 0.60. The polar vibrations' mean frequency, weighted by what each adds and taken over inverse squares, is 135 cm⁻¹.", "The lowest optical vibration's kinetic energy is 83% Ba, and the highest one's 92% O.", "The structure's symmetry forbids piezoelectricity."]}, "run_times": {"this_property": ["r²SCAN DFPT Γ-point phonons, permittivity and Born charges with their ground state (32 atoms, 24 k-points, further k-points of its own for the field's response): 1.8 min on 16 vCPUs (AMD EPYC)."]}}